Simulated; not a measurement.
{"formula": "Sc3ZrCu8", "space_group": "P3m1", "property": "Bader charges", "method": {"name": "r²SCAN, with Bader's analysis of the density", "program": "our DFT code", "known_error": "In our tests on over 100 crystals, our DFT code's and VASP's mean charges of an element differed by 0.01 e in the median, and by about 0.3 e at most, in perchlorates, where our DFT code's match a calculation with all the electrons."}, "notes": ["Sites are numbered by element in the order of the structure's list, and are given only where an element's atoms differ by 0.05 e or more.", "A Bader charge is not an oxidation state: in a salt it's usually smaller, and in an alloy it also counts how the atoms share the space.", "Our own script averages the atoms' charges, and gives any maximum of the density on a bond between two like atoms of a non-metal or metalloid to those atoms.", "Electrons between the atoms, as in an electride, count as an atom's unless the density has a maximum there."], "structure": {"cell": {"a": 5.012, "c": 8.132}, "sites": [["Sc", "1a", 0, 0, 0], ["Sc", "1a", 0, 0, 0.3892], ["Sc", "1b", "1/3", "2/3", 0.4928], ["Zr", "1b", "1/3", "2/3", 0.8827], ["Cu", "1c", "2/3", "1/3", 0.441], ["Cu", "1c", "2/3", "1/3", 0.9408], ["Cu", "3d", 0.499, 0.501, 0.1905], ["Cu", "3d", 0.8346, 0.1654, 0.6911]], "relaxed_in": "r²SCAN", "starting_structure": "a calculated one from the Alexandria database"}, "values": {"mean_charges_e": {"Sc": 1.49, "Zr": 1.33, "Cu": -0.72}, "charges_of_unlike_sites_e": {"Cu1": -0.79, "Cu2": -0.76, "Cu3": -0.71, "Cu4": -0.7}, "mean_basin_volumes_Å3": {"Sc": 11.5, "Zr": 15.6, "Cu": 15.9}}, "ground_state": {"method": "r²SCAN", "program": "our DFT code", "energy_above_hull_meV_per_atom": 30, "magnetic_order": "none"}, "run_times": {"this_property": ["Our DFT code, r²SCAN single point with Bader charges (12 atoms, 600 k-points): 59 s on 4 vCPUs (AMD EPYC)."]}}